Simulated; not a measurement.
{"formula": "W3Se2S4", "space_group": "P-6m2", "property": "band gap", "method": {"name": "HSE06, without phonons or spin–orbit coupling, but for the values that name the coupling", "program": "dft", "known_error": "In our tests on 150 semiconductors to which it gave 1 to 4 eV, HSE06 missed the measured gap by 0.3 eV on average, and was up to about 1 eV too narrow in ionic ones."}, "notes": ["The change that spin–orbit coupling makes to the gap is from HSE06 made self-consistent with it.", "In our tests on 16 gaps under 4 eV, HSE06 with the coupling was 0.2 eV narrower than measured on average, and it can be 1 eV narrower in an ionic crystal."], "values": {"band_gap_eV": 1.39, "gap_type": "direct", "valence_top_at": "H", "conduction_bottom_at": "H", "least_direct_gap_eV": 1.39, "band_gap_with_spin_orbit_eV": 1.09, "least_direct_gap_with_spin_orbit_eV": 1.09}, "structure": {"cell": {"a": 3.21, "c": 19.665}, "sites": [["W", "1a", 0, 0, 0], ["W", "2h", "1/3", "2/3", 0.3271], ["Se", "2h", "1/3", "2/3", 0.0864], ["S", "2g", 0, 0, 0.2483], ["S", "2g", 0, 0, 0.4058]], "relaxed_in": "r²SCAN+rVV10", "starting_structure": "a calculated one from the Alexandria database"}, "ground_state": {"method": "r²SCAN+rVV10", "program": "dft", "energy_above_hull_meV_per_atom": 20, "band_gap_eV": 1.06, "band_gap_with_spin_orbit_eV": 0.85, "magnetic_order": "none"}, "notes_on_the_results": {"notes": ["The conduction bands are as low at K, to within 0.01 eV."]}, "run_times": {"this_property": ["HSE06 single point with band energies, 2 runs (9 atoms): 16 s (25 k-points, bands at 2 k-points) and 46 s (162 k-points, bands at 1 k-point) on 16 vCPUs (AMD EPYC).", "HSE06+SOC single point with band energies (9 atoms, 25 k-points, bands at 2 k-points): 72 s on 16 vCPUs (AMD EPYC).", "Together these used 36 vCPU-minutes."]}}